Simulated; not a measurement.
{"defect": "a dangling bond on Ga, backed by three N", "passivant": "Mg in place of the Ga", "place": "0.6 Å into the GaN from interface 1, the Ga face, (0001), of GaN under Si₃N₄", "stack": "Si₃N₄ on the polar faces of GaN", "series": ["one dangling bond's passivants (at H159, a dangling bond on Ga, backed by three N) in a stack of Si₃N₄ on the polar faces of GaN, by the passivant", "Mg in place of the Ga on the dangling bonds in a stack of Si₃N₄ on the polar faces of GaN"], "model": "The clean cell has 292 atoms and is 11.5 × 11.5 Å in the plane. It repeats 12 Å of GaN and 11 Å of amorphous Si₃N₄, with no vacuum. In the plane the GaN has r²SCAN's lattice constant (a = 3.184 Å). The film is one small network of about 3.0 g/cm³, which stands in for the glass. 10% of its atoms are H, which its band edges and permittivity leave out. Interface 1 has 13 Ga–N bonds to the film. Interface 2 has seven N–Si bonds to the film, with three threefold N atoms left unbonded to it. Both faces' bonding was chosen by counting electrons, to fill every bond and to offset the crystal's polarisation. In r²SCAN the highest filled level, which lies mostly on N in the film, is 0.4 eV over the channel's valence edge. The cell has one twofold N atom, five fourfold N atoms and one fivefold Si atom. The cell is one of 48 networks that were annealed by switching bonds under a model of springs, with 21 H atoms on chosen sorts of site. The learned potential PET-MAD relaxed the lowest, and r²SCAN chose among eight for a low energy, a clean gap, a small field in the channel and a usual density. The cell was aged until 47 anneals and pushes with PET-MAD proposed nothing that r²SCAN put 0.01 eV lower. r²SCAN then relaxed its atoms and its period. A real interface has many local structures, and this is only one.", "method": "Plane-wave PAW DFT in our DFT code, with waves that fade out about a cutoff of 510 eV and end at 561, the one k-point (¼, ¼, ¼) and 0.01 eV of Gaussian smearing. The meta-GGA r²SCAN and the screened hybrid HSE06 each relaxed all the atoms, at a fixed lattice. The learned potential PET-MAD, which knows no charge, relaxed 12 starts of the bare defect and 17 with the passivant, and proposed their forms. Rough neutral single points, and then the relaxed states' orbitals, suggested which charges could be stable with the Fermi level between about 0.0 and 4.8 eV on HSE06's scale below. No charge past ±4 was tried, nor past ±2 in a cell that differs from the clean one only by an O atom or an added H. r²SCAN relaxed the likeliest forms, and any that were built by rule, with the charge +1, 0 or −1 when bare and 0, −1 or −2 with the passivant. HSE06 relaxed the lowest of them, and further starts. Each charge's lowest state was then solved again with a free spin and a search for lower electronic states. A charge counts only if it stays at the defect, and its periodic images are removed by this study's own solution of Komsa and Pasquarello's model for layered dielectrics. The single points are only of the charges that HSE06 holds. So small a cell can't show a shallow level. A layer's band edges are calculated apart, in the same functional on a k-mesh, and lined up by the potential at its inner atoms. They are the bulk material's, and lack a thin layer's confinement, though a monolayer's are those of the lone sheet. A crystal's have r²SCAN's shift from spin–orbit coupling, which nothing else has, and a glass's lie in the tails of its bands. No energy has vibrations or temperature.", "known_errors": "Against 10 measured activation energies of H₂'s reaction with dangling bonds and of the H's loss, with zero-point terms, HSE06 was 0.35 eV off on average (16% of their size). That missed our marks, but beat predicting no change between like cases. The others' mean misses were: HISS 0.36 eV (17%), r²SCAN 0.39 eV (18%). At the Si and Ge of a channel, its barriers counted from H₂ in the gas were on average 0.33 eV too low (21%), and its energies to free an H atom 0.48 eV too high (18%). Some of the measured barriers count from H₂ dissolved in the oxide, which could move that first error by 0.1 eV (6%) either way. Those are all in Si, SiGe, SiC or SiO₂, and no other material's, passivant's or step's energy was checked. r²SCAN's anharmonic X–H stretches were on average 2.6% from 12 measured ones, some of them on free surfaces. That failed our check, as it did no better between like cases than predicting no change. Against 10 measured levels of dangling bonds at Si and SiC under SiO₂, HSE06 was 0.58 eV off on average (28% of the gap). That failed our check, as it did no better between like cases than predicting no change. On Si its +1/0 levels were on average 0.31 eV too low (28%), and its 0/−1 levels 0.13 eV too high (12%). On SiC those of a C adatom over a second-layer C, which may not be the measured centre, were 2.01 eV too high (62%). On the hollow site, which was tried afterwards, its +1/0 level was 0.43 eV too low (13%), and its 0/−1 level 0.92 eV too high (28%). Against 46 measured levels of main-group defects in bulk crystals, placed in the middle of such stacks' channels, HSE06 gave a value for 43, and was 0.13 eV off on average (7% of the gap). That missed our marks, but beat predicting no change between like cases. Against 24 measured levels of transition metals placed likewise, HSE06 was 0.18 eV off on average (13% of the gap). That passed our check. Against 9 measured levels in insulators, which are less surely assigned, HSE06 gave a value for 7, and was 0.54 eV off on average (8% of the insulator's calculated gap), mostly too low. That missed our marks, but beat predicting no change between like cases. Against 36 measured valence offsets at insulators, HSE06 was 0.73 eV off on average (36% of their size), mostly too low. That missed our marks, but beat predicting no change between like cases. HSE06's isotropic hyperfine couplings were a median of 22% from 9 measured ones. That missed our marks, but beat predicting no change between like cases. This stack's HSE06 barrier for holes from amorphous Si₃N₄ into GaN, at its (0001) face, is 0.10 eV (23%) over the median of 4 laboratories' measurements, which span 1.6 eV. This stack's HSE06 barrier for holes from GaN into amorphous Si₃N₄, at its (000-1) face, is 0.51 eV (11% of the latter layer's calculated gap) under the median of 2 laboratories' measurements. At the nitride's K centre (a dangling bond on Si with three N behind it), HSE06 had the neutral's spin on that Si, as measured, at 6 of 6 sites, and the measured negative U at 2 of 6 sites (with no value at 1). The mean of its two levels was 1.22 eV too low (27% of the gap). This is no independent check. A 4×4 k-mesh moved r²SCAN's formation energies of seven defects by up to 0.03 eV (about 1%) in a stack on Si that is 12 Å wide, and a Si vacancy's by 0.18 eV (about 5%) in one of 11 Å. The search for forms had one round unless the method says two, and it can miss a lower one, above all in a glass. After one round, a harder search put some charge over 0.1 eV lower in r²SCAN in 18 of 70 random defects, by 0.55 eV on average (19% of those formation energies) and up to 1.3. After two, a third round did so in 8 of 50 others, by 0.47 eV on average (23% of those formation energies) and up to 1.0. A state with fewer than two unpaired electrons had our DFT code's light search for lower electronic states, and its standard one lowered none of 180 such states. In 139 defects, VASP's r²SCAN levels on the same structures differed by 0.02 eV on average (0.8% of the first layer's HSE06 gap). In 73 cases drawn at random, a wider search from another seed found a passivated form over 0.1 eV lower in r²SCAN for 21, by up to 3.44 eV (74% of its binding energy). In 69 cases, VASP's r²SCAN binding energy on the same structures differed by 0.03 eV on average (0.5%).", "notes": ["In HSE06 the valence band of amorphous Si₃N₄ reaches into the gap of GaN, to 0.53 eV, so a level or a Fermi level under that lies in that band.", "With the passivant: Other charges were tried only in r²SCAN, which gave none that HSE06 took up. This cell can't show a shallow level."], "conventions": "Edges, levels and orbitals count from each functional's own valence edge of GaN, where that layer comes nearest to the bare defect. A built-in field makes that edge vary with depth, which moves any energy that changes the charge. A binding energy is what it takes to remove the passivant, and a reaction energy is negative where passivation gives energy off. A solid element has its r²SCAN structure, a dense k-mesh, and no spin unless it's Cr, Mn, Fe, Co or Ni. A hybrid's energy for a metal is a doubtful zero, as the program often warned there of an unstable state, and its search lowered Co and Ni by 0.1 to 0.3 eV an atom. An energy at an edge or at mid-gap has the Fermi level there in GaN, and each defect in its lowest held charge. Atoms keep their numbers in the clean stack, added ones follow those, and z runs across the layers. Each near atom is at its periodic image nearest the defect, so a bond may cross the cell's edge. An IAO charge is an atom's charge in our DFT code's intrinsic atomic orbitals.", "band_edges_eV": {"HSE06": {"GaN": {"valence": 0.0, "conduction": 3.21}, "amorphous Si₃N₄": {"valence": 0.53, "conduction": 4.98}}, "HISS": {"GaN": {"valence": 0.0, "conduction": 4.06}, "amorphous Si₃N₄": {"valence": 0.43, "conduction": 5.71}}, "TASK": {"GaN": {"valence": 0.0, "conduction": 3.11}, "amorphous Si₃N₄": {"valence": 0.61, "conduction": 5.12}}, "r²SCAN": {"GaN": {"valence": 0.0, "conduction": 2.36}, "amorphous Si₃N₄": {"valence": 0.59, "conduction": 4.15}}, "G₀W₀ from HSE06, in the bulk crystal, on HSE06's scale, with no like correction to the defect's levels": {"known_error": "G₀W₀'s edges aren't shown to be better than the hybrids'. It has no vertex terms or vibrations, its gap of Si is 1.41 eV, or 26% over the 1.12 measured at room temperature, and a start from r²SCAN made seven crystals' gaps 6 to 15% narrower.", "GaN": {"valence": -0.8, "conduction": 3.11}}}, "reaction_energy_at_mid-gap_eV": {"exchanging atoms with hcp Mg and α-Ga": {"HSE06": -0.65, "HISS": -0.77, "r²SCAN": -0.93}}, "effect on the gap of GaN": {"bare, it has a deep level in the gap; with the passivant, it is neutral across the gap": ["HSE06", "HISS", "r²SCAN"]}, "lowest_held_charges_as_the_Fermi_level_rises_through_that_gap": {"bare": {"HSE06": ["+1", "0", "−1"], "HISS": ["+1", "0", "−1"], "TASK": ["+1", "0", "−1"], "r²SCAN": ["+1", "0"]}, "passivated": {"HSE06": ["0"], "HISS": ["0"], "r²SCAN": ["0"]}}, "charge_transition_levels_eV": {"bare": {"+1/0": {"HSE06": 2.56, "HISS": 3.01, "TASK": 2.06, "r²SCAN": 1.88}, "0/−1": {"HSE06": 3.11, "HISS": 3.66, "TASK": 2.82, "r²SCAN": 2.49}}, "passivated": "No deep level was found."}, "agreement_of_the_functionals": {"all_give_the_reaction_with_the_elements_one_sign": true, "all_give_one_effect_on_the_gap": true}, "bare_at_mid-gap_in_HSE06": [{"charge": "+1", "net_spin_moment_mu_B": 0, "atoms": [{"atom": "Ga136", "bonds_angstrom": {"N121": 1.879, "N129": 1.882, "N122": 1.885}, "bond_angles_degrees": [118.2, 118.5, 119.7], "iao_charge": 0.92, "iao_charge_in_the_clean_stack": 0.68}], "largest_move_of_a_host_atom_angstrom": {"within 5 Å": 0.4, "beyond": 0.06}, "localised_orbitals": [{"eV": 3.47, "spin": "both", "filling": 0.0, "share_on_the_near_atoms": 0.51, "largest_shares": {"Ga136": 0.16, "N121": 0.06, "H186": 0.06, "N129": 0.05}}], "included_correction_for_periodic_images_eV": 0.11}], "passivated_in_HSE06": [{"charge": "0", "net_spin_moment_mu_B": 0, "atoms": [{"atom": "Mg293", "bonds_angstrom": {"N129": 1.988, "N122": 1.991, "N121": 1.992}, "bond_angles_degrees": [115.6, 116.3, 117.1], "iao_charge": 1.62}], "new_bonds_angstrom": {"N121–Mg293": 1.99, "N122–Mg293": 1.99, "N129–Mg293": 1.99}, "largest_move_of_a_host_atom_angstrom": {"within 5 Å": 0.17, "beyond": 0.09}, "included_correction_for_periodic_images_eV": 0.0, "near_atoms_angstrom": {"Mg293": [0.0, 0.0, 0.0], "N129": [-1.86, -0.53, -0.46], "N122": [0.48, 1.89, -0.4], "N121": [1.41, -1.38, -0.3], "N91": [0.02, -0.02, -2.97], "Ga106": [1.35, -1.33, -2.3], "Ga107": [0.47, 1.8, -2.37], "Ga114": [-1.79, -0.53, -2.4], "H186": [0.14, 0.78, 2.95], "Ga145": [-3.1, 0.81, 0.08], "Ga150": [-2.3, -2.23, 0.24], "Ga138": [2.23, 2.33, 0.29], "Ga137": [3.15, -0.8, 0.23], "Ga148": [-0.89, 3.15, 0.02], "Ga142": [1.01, -3.14, 0.39], "N135": [-0.85, -3.48, -0.3], "H152": [-0.39, 2.77, 2.36]}}], "charges_tried_and_not_held_with_the_passivant": {"r²SCAN": {"−1": "an electron lay in the stack's own empty states, wholly or in part", "−2": "an electron lay in the stack's own empty states, wholly or in part"}}, "run_times": ["r²SCAN relaxation in our DFT code, 5 runs (291 to 292 atoms): 60 to 221 s each on 16 vCPUs (AMD EPYC).", "search of the defect's forms with the learned potential PET-MAD, 2 runs (291 atoms): 193 to 262 s each on 16 vCPUs (AMD EPYC).", "r²SCAN single point with a search for lower states in our DFT code, 4 runs (291 to 292 atoms): 119 to 293 s each on 16 vCPUs (AMD EPYC).", "r²SCAN rough single points on the proposed forms in our DFT code, 3 runs (291 atoms): 67 to 140 s each on 16 vCPUs (AMD EPYC, Intel Xeon).", "HSE06 relaxation in our DFT code (292 atoms): 520 s on 16 vCPUs (AMD EPYC).", "HSE06 single point with a search for lower states in our DFT code (292 atoms): 599 s on 32 vCPUs (AMD EPYC).", "HSE06 relaxation in our DFT code, 3 runs (291 atoms): 17 to 29 s each on one H200.", "HSE06 single point with a search for lower states in our DFT code, 3 runs (291 atoms): 39 to 56 s each on one H200.", "HISS single point with a search for lower states in our DFT code, 3 runs (291 atoms): 54 to 72 s each on one H200.", "HISS single point with a search for lower states in our DFT code (292 atoms): 620 s on 32 vCPUs (AMD EPYC).", "TASK single point with a search for lower states in our DFT code, 4 runs (291 to 292 atoms): 135 to 216 s each on 16 vCPUs (AMD EPYC).", "r²SCAN relaxation in our DFT code, 4 runs (291 atoms): 12 to 24 s each on one H100.", "r²SCAN single point with a search for lower states in our DFT code (291 atoms): 13 s on one H100.", "HSE06 relaxation in our DFT code (291 atoms): 18 s on one H100.", "HSE06 single point with a search for lower states in our DFT code (291 atoms): 41 s on one H100.", "HISS single point with a search for lower states in our DFT code (291 atoms): 55 s on one H100."]}